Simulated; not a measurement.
{"formula": "Hg3OCl4", "space_group": "P2_13", "property": "elastic stiffness", "method": {"name": "r²SCAN, from the stresses under strains of about 1% with the atoms relaxed, at 0 K", "program": "dft", "known_error": "In our tests of r²SCAN on semiconductors and insulators without moments, the bulk modulus was typically 6% from the measured one (167 crystals), and the shear modulus 4%, mostly too high (57)."}, "notes": ["The constants are the independent ones, in Voigt's notation.", "The first three moduli are a polycrystal's, as Hill's means of Reuss's and Voigt's bounds, and they give the sound speeds and the Debye temperature. The hydrostatic bulk modulus is a single crystal's, in the limit of zero pressure. The minimum conductivity is Cahill's estimate of what vibrations alone would carry in the same solid fully disordered, at high temperature, and isn't the crystal's.", "An elastically stable crystal can still have unstable vibrations.", "The values leave out spin–orbit coupling.", "The remaining notes are on the crystal's structure and ground state.", "The gap of a halide in r²SCAN is typically 25 to 35% too narrow, by our tests."], "structure": {"cell": {"a": 9.316}, "sites": [["Hg", "12b", 0.0174, 0.268, 0.4288], ["O", "4a", 0.9296, 0.9296, 0.9296], ["Cl", "4a", 0.321, 0.321, 0.321], ["Cl", "12b", 0.0565, 0.5861, 0.2236]], "relaxed_in": "r²SCAN", "starting_structure": "a measured one from the Crystallography Open Database"}, "values": {"bulk_modulus_GPa": 21.8, "shear_modulus_GPa": 7.7, "young_modulus_GPa": 20.6, "poisson_ratio": 0.34, "elastically_stable": true, "elastic_constants_GPa": {"C11": 28.7, "C12": 18.3, "C44": 10.0}, "density_g_per_cm3": 6.24, "hydrostatic_bulk_modulus_GPa": 21.8, "bulk_modulus_bounds_GPa": [21.8, 21.8], "shear_modulus_bounds_GPa": [7.3, 8.1], "universal_anisotropy_index": 0.56, "bulk_over_shear_modulus": 2.84, "young_moduli_along_x_y_z_GPa": [14.4, 14.4, 14.4], "linear_compressibilities_along_x_y_z_per_TPa": [15.3, 15.3, 15.3], "longitudinal_sound_speed_km_per_s": 2.26, "transverse_sound_speed_km_per_s": 1.11, "mean_sound_speed_km_per_s": 1.25, "debye_temperature_K": 126, "minimum_lattice_thermal_conductivity_W_per_m_K": 0.29}, "ground_state": {"method": "r²SCAN", "program": "dft", "energy_above_hull_meV_per_atom": 0, "magnetic_order": "none"}, "run_times": {"this_property": ["r²SCAN relaxation in a fixed cell for the elastic constants, 3 runs (32 atoms, 32 k-points): from 11 s (1 step) to 4.5 min (6 steps) on 16 vCPUs, summing to 7.0 min."]}}